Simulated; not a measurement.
{"formula": "RbFe2Br6", "space_group": "C2", "property": "Bader charges", "method": {"name": "r²SCAN+U+rVV10 (U = 2.5 eV on Fe), with Bader's analysis of the density", "program": "our DFT code", "known_error": "In our tests on over 100 crystals, our DFT code's and VASP's mean charges of an element differed by 0.01 e in the median, and by about 0.3 e at most, in perchlorates, where our DFT code's match a calculation with all the electrons."}, "notes": ["Sites are numbered by element in the order of the structure's list, and are given only where an element's atoms differ by 0.05 e or more.", "A Bader charge is not an oxidation state: in a salt it's usually smaller, and in an alloy it also counts how the atoms share the space.", "Our own script averages the atoms' charges, and gives any maximum of the density on a bond between two like atoms of a non-metal or metalloid to those atoms.", "The remaining notes are on the crystal's structure and ground state.", "In our tests on five chlorides and bromides, the gap in r²SCAN with a U was up to 1.5 eV too narrow.", "r²SCAN+U+rVV10 can choose the wrong magnetic order, or give one to a crystal that really has none.", "With a U, an order of the d orbitals can distort a crystal far more than it really does."], "values": {"mean_charges_e": {"Rb": 0.87, "Fe": 1.3, "Br": -0.58}, "charges_of_unlike_sites_e": {"Fe1": 1.41, "Fe2": 1.19, "Br1": -0.63, "Br2": -0.51, "Br3": -0.68, "Br4": -0.53, "Br5": -0.58, "Br6": -0.54}, "mean_basin_volumes_Å3": {"Rb": 29.7, "Fe": 13.6, "Br": 40.6}}, "structure": {"cell": {"a": 13.535, "b": 15.071, "c": 6.418, "beta": 98.19}, "sites": [["Rb", "2a", 0, 0, 0], ["Rb", "2b", 0, 0.2463, 0.5], ["Fe", "4c", 0.1904, 0.6998, 0.9676], ["Fe", "4c", 0.1925, 0.541, 0.4522], ["Br", "4c", 0.1013, 0.4221, 0.2836], ["Br", "4c", 0.1196, 0.8243, 0.7955], ["Br", "4c", 0.1289, 0.0418, 0.4993], ["Br", "4c", 0.1298, 0.5644, 0.8061], ["Br", "4c", 0.1344, 0.2041, 0.0058], ["Br", "4c", 0.1399, 0.6953, 0.3088]], "relaxed_in": "r²SCAN+U+rVV10 (U = 2.5 eV on Fe)", "starting_structure": "a calculated one from the Alexandria database"}, "ground_state": {"method": "r²SCAN+U+rVV10", "program": "our DFT code", "energy_above_hull_meV_per_atom": 92, "magnetic_order": "antiferromagnetic"}, "notes_on_the_results": {"notes": ["The basins leave out 7% of the cell, where the density is under 0.001 electrons per bohr³.", "The remaining notes are on the crystal's structure and ground state.", "The crystal's relaxation began in space group C2/c with 18 atoms in the primitive cell, and didn't keep that symmetry."]}, "run_times": {"this_property": ["Our DFT code, r²SCAN+U+rVV10 single point with Bader charges (36 atoms, 40 k-points, spin-polarised): 3.2 min on 16 vCPUs (AMD EPYC)."]}}